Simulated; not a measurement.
{"formula": "SrSO4", "space_group": "Pnma", "property": "the elastic constants, and the bulk, shear and Young's moduli", "method": {"name": "small strains, starting from the crystal as relaxed in AM05", "program": "VASP 6.6.1", "run_in": "AM05", "as_run": ["VASP strained the relaxed crystal, in AM05."], "in_general": "The cell is strained slightly along each independent direction, its atoms are relaxed, and the elastic constants are read from the stresses, in the ground state's own method and magnetic order. The moduli are Hill's means for a dense polycrystal at 0 K. They say how a perfect crystal gives at first, and nothing of when it yields or breaks. Our DFT code, VASP or ABINIT gives the forces and stresses, and our own scripts fit the constants to them. Outside our DFT code they also relax the atoms, and they correct VASP's stress for its cutoff."}, "notes": ["VASP strained the relaxed crystal, in AM05."], "caution": "Some of these results are doubtful; see the notes after them.", "structure": {"cell": {"a": 8.382, "b": 5.394, "c": 6.904}, "sites": [["Sr", "4c", 0.1847, 0.25, 0.1569], ["S", "4c", 0.061, 0.25, 0.6831], ["O", "4c", 0.1922, 0.25, 0.5391], ["O", "4c", 0.4025, 0.25, 0.9082], ["O", "8d", 0.0772, 0.0253, 0.8094]], "relaxed_in": "AM05", "starting_structure": "a measured one from the Crystallography Open Database"}, "values": {"bulk_modulus_in_GPa": null, "shear_modulus_in_GPa": null, "Young's_modulus_in_GPa": null}, "notes_on_the_results": {"notes": ["Stiffness: a strain of about 1% moves atoms by up to 0.25 Å, too far for the stresses to be taken as linear in it, so there are no reliable elastic constants. The crystal is very soft along that motion, or unstable. Atoms of the site O2 move furthest, one of them roughly along b, under the strain ε₁ = +1%, ε₄ = +1.5% (x along a and y in the plane of a and b).", "A linear fit to the stresses all the same gives, in GPa, C₁₁ = 99.1, C₁₂ = 42.2, C₁₃ = 47.7, C₂₂ = 82.7, C₂₃ = 35.1, C₃₃ = 103, C₄₄ = −0.2, C₅₅ = 36.2, C₆₆ = 16.7 (atoms relaxed under strains of about 1%, x along a and y in the plane of a and b). By those the crystal would be mechanically unstable. These numbers may be far off, and don't count as results."]}, "run_times": {"this_calculation": ["The learned potential PET-OMat, finite-difference Hessian to precondition DFT's relaxation, 6 runs (24 atoms): 15 to 16 s each on 4 vCPUs (AMD EPYC), summing to 92 s.", "VASP, AM05 relaxation in a fixed cell for the elastic constants, 6 runs (24 atoms, 72 k-points): from 4.7 min (4 steps) to 39 min (18 steps) on 32 vCPUs, summing to 83 min.", "Together these used 45 vCPU-hours."]}}